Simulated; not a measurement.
{"formula": "Ba3V2O8", "space_group": "R-3m", "property": "relaxed structure and ground state", "method": {"name": "revPBE", "program": "dft", "in_general": "The crystal is relaxed with density functional theory in a plane-wave PAW code, using revPBE, a GGA functional, with spin. DFT starts from a learned potential's guess (PET-MAD or PET-OMat) where that lies near the starting structure, and from the starting structure too where the guess goes far. A few collinear magnetic orders are tried wherever a moment survives, and the relaxation keeps the starting symmetry unless such an order lowers it. All this is at 0 K, for perfectly ordered crystals, without zero-point energy, spin–orbit coupling, a Hubbard U or long-range dispersion forces."}, "structure": {"cell": {"a": 5.933, "c": 21.593}, "sites": [["Ba", "3a", 0, 0, 0], ["Ba", "6c", 0, 0, 0.2061], ["V", "6c", 0, 0, 0.4069], ["O", "6c", 0, 0, 0.3276], ["O", "18h", 0.1595, 0.8405, 0.5665]], "relaxed_in": "revPBE", "starting_structure": "a measured one from the Crystallography Open Database", "before_relaxation": {"space_group": "R-3m", "cell": {"a": 5.773, "c": 21.339}, "sites": [["Ba", "3a", 0, 0, 0], ["Ba", "6c", 0, 0, 0.2051], ["V", "6c", 0, 0, 0.4073], ["O", "6c", 0, 0, 0.3282], ["O", "18h", 0.1616, 0.8384, 0.5655]]}}, "values": {"volume_Å3_per_atom": 16.88, "density_g_per_cm3": 4.86, "formation_energy_eV_per_atom": -2.761, "band_gap_eV": 3.68, "least_direct_gap_eV": 3.83, "magnetic_order": "none"}, "measured": ["Measured at an unlisted temperature: a = 5.773 Å and c = 21.339 Å (Solid State Sciences 10, 370, 2008; COD 9017819). The relaxed volume is 6.9% larger. In the measured cell, the relaxed fractional coordinates put every atom within 0.03 Å of its measured place."], "notes_on_the_results": {"notes": ["Relaxed Ba₃V₂O₈: space group R-3m, 13 atoms in the primitive cell, 16.88 Å³ per atom, 4.86 g/cm³", "Neighbours: Ba1 has 12 O (6 at 2.81 and 6 at 3.43 Å). Ba2 has 10 O (1 at 2.62, 3 at 2.90 and 6 at 3.02 Å). V has 4 O (1 at 1.71 and 3 at 1.74 Å) [VO₄ tetrahedron]. O1 has 1 V at 1.71 Å and 4 Ba (1 at 2.62 and 3 at 3.43 Å). O2 has 1 V at 1.74 Å and 4 Ba (1 at 2.81, 1 at 2.90 and 2 at 3.02 Å). The shortest Ba–V distance is 3.62 Å and Ba–Ba 3.83 Å.", "Formation energy: −2.761 eV per atom, from bcc Ba (space group Im-3m), bcc V (space group Im-3m) and O₂ molecules.", "Magnetism: no moments survive from a start with parallel spins.", "Band gap (revPBE): 3.68 eV, indirect, from the zone-boundary point k = (0, 0, 1.5) to the zone-boundary point k = (0.5, 0, 0.5). The least direct gap is 3.83 eV, at the zone-boundary point k = (0.5, 0, 0.5). Here k is in the reciprocal axes of the conventional cell."]}, "run_times": {"this_calculation": ["revPBE single point, 2 runs (13 atoms): 7 s (196 k-points) and 10 s (50 k-points, spin-polarised) on 4 vCPUs (AMD EPYC).", "revPBE relaxation (13 atoms, 50 k-points, 7 steps): 10 s on 4 vCPUs (AMD EPYC).", "revPBE single point with band energies, 3 runs (13 atoms, 50 k-points): from 6 s (bands at 27 k-points) to 13 s (bands at 49 k-points) on 4 vCPUs (AMD EPYC), summing to 26 s.", "Together these used 3.5 vCPU-minutes."]}}